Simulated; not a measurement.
{"material": "amorphous SiO₂/largely crystalline HfO₂ with an oxide layer of 50% Li and 50% Mg", "family": "dipole layers between amorphous silica and largely crystalline hafnia", "design": {"dopant": "Li", "codopant": "Mg", "share": 50}, "added_cations_1e14_per_cm2": {"Li": 3.63, "Mg": 3.63}, "method": "Learned potentials made this structure. NEP89 quenched the two films, and PET-MAD relaxed them, and then, with every mass set to 25 u, melted the middle of the stack at 5000 K, held it at 3200 K for 4.5 ps, cooled it to 1400 K in 9 ps and then to 100 K, and relaxed it. r²SCAN at 500 eV (PAW, Γ point, dipole correction) then relaxed it for up to 12 steps, towards 0.12 eV/Å. Atoms tagged 0 stayed where the potentials put them, and those tagged 2 moved as one body. The undoped stacks' and crystalline oxides' values were calculated beforehand in the DFT code, with the same PAW files. A threshold shift is the vacuum step of a blank, which is the same stack with a layer of HfO₂, less this stack's.", "check_against_measurements": "This method missed its check: for six elements, differences between mean shifts were 0.32 V off, where 0.25 was allowed and predicting no change gives 0.44. That supports a large change's direction, and not its size. The other quantities are unchecked. No measured shift was compared for Li.", "limits": "There is no silicon channel, gate metal or fixed charge, and the layer was put at the interface by hand. The potentials have no explicit long-range electrostatics. PET-MAD's energies favour large dipoles more than r²SCAN's do, so it probably exaggerates differences between layers. The slab's free faces can set its gap. The melt's height is fixed by an assumed volume for each oxide, which the added thickness mostly repeats.", "note": "This is one small glass. Its step scatters from glass to glass by 0.6 to 1.2 V, depending on the layer, so only the mean of many is a prediction. A state's shares are as the DFT code divides it among the atoms, and another division would give other shares.", "zero_of_the_shifts": "The blank only adds HfO₂ to HfO₂, which should shift nothing, yet its vacuum step lies 0.26 ± 0.05 V from that of the stack with no layer, for an unknown cause. So the zero of these shifts is unsure by about that much, and those from the blank were mostly more negative than the measured ones.", "threshold_shift_of_all_cells_V": {"mean": -0.678, "standard_error": 0.085, "cells": 128, "mean_from_the_stack_with_no_layer": -0.414}, "r2SCAN": {"vacuum_step_hafnia_less_silica_eV": 0.613, "slab_gap_eV": 3.781, "highest_filled_state_shares": {"O": 0.95, "Si": 0.0, "Hf": 0.05, "Mg": 0.0, "Li": 0.0}, "lowest_empty_state_shares": {"O": 0.63, "Si": 0.29, "Hf": 0.0, "Mg": 0.0, "Li": 0.08}, "threshold_shift_V": -2.031, "largest_force_left_eV_per_angstrom": 0.065, "dopants": {"Li": {"effective_coordination_number": 2.13, "oxygen_bond_angstrom": 1.876, "share_of_its_oxygens_on_Si": 0.89, "share_of_its_oxygens_on_Hf": 0.44}, "Mg": {"effective_coordination_number": 4.45, "oxygen_bond_angstrom": 2.041, "share_of_its_oxygens_on_Si": 0.62, "share_of_its_oxygens_on_Hf": 0.81}}, "Si_O_Si_bridges": 35, "oxygens_on_one_Si": 26, "O_O_bonds": 0}, "structure_from_the_learned_potentials": {"cell_angstrom": [10.5, 10.5, 28.0], "elements": "O O O O O O Si O O O O O Si Si O O Si O O Si O O Si Si O O O Si O Si Si O O O O O Si O O O Si O O Si Si Si O Si Si Si Si Si O O Si Si O O O O O Si O O Si O O O O O O O Hf O Hf Hf O Hf Hf Hf O Hf O O O O O O O Hf Hf O Hf Hf O O O O Hf O O O Hf O O O O Hf O O O O O Hf O O O Hf Hf Hf O Hf O O O Hf Hf O O O O O O O O O O Hf Hf O O O Hf O Mg Li Li O Li Li Mg O O Mg Mg O O O", "tags": "11011101000011110100001111110101011001101010001011111001111110011000000121112121222212212121211121221121211211122111211112222122112212222121112211111111111111", "positions_angstrom": [[5.092, 1.555, 10.194], [9.33, 5.32, 16.608], [5.738, 10.232, 6.369], [7.744, 7.692, 12.818], [4.285, 2.27, 14.711], [5.305, 3.386, 8.269], [6.43, 6.566, 7.598], [2.29, 9.07, 12.814], [1.25, 0.537, 7.482], [0.655, 1.933, 5.362], [3.642, 8.702, 6.808], [6.142, 5.999, 9.119], [4.778, 4.394, 11.881], [5.163, 6.854, 10.118], [10.038, 1.398, 9.177], [7.831, 9.958, 11.591], [0.728, 7.141, 7.999], [2.313, 1.898, 9.454], [9.621, 7.134, 5.452], [8.644, 1.46, 8.337], [10.139, 5.967, 7.756], [3.02, 0.403, 5.69], [5.16, 5.566, 17.771], [3.522, 1.223, 15.774], [0.332, 7.377, 12.187], [0.047, 2.762, 16.5], [8.93, 7.869, 10.483], [8.626, 6.046, 15.364], [0.461, 9.756, 5.257], [7.588, 8.395, 11.353], [0.999, 1.764, 8.519], [4.518, 5.897, 11.22], [2.16, 6.698, 7.346], [0.882, 7.332, 9.585], [5.999, 3.777, 10.944], [4.944, 6.432, 6.883], [1.363, 0.512, 5.866], [7.542, 2.261, 9.332], [6.978, 2.112, 14.346], [7.773, 0.113, 8.111], [3.659, 0.955, 9.674], [8.379, 9.39, 5.94], [0.485, 8.235, 16.855], [7.14, 9.61, 6.997], [4.124, 10.233, 6.747], [3.674, 7.267, 7.518], [3.461, 3.473, 11.891], [10.28, 2.947, 6.347], [0.033, 8.092, 10.731], [0.976, 8.278, 13.43], [1.966, 10.202, 11.646], [5.984, 2.863, 9.575], [1.538, 7.272, 14.555], [0.056, 8.493, 7.403], [9.87, 8.713, 5.95], [7.237, 0.708, 15.101], [3.432, 2.09, 17.111], [0.616, 9.602, 10.884], [1.236, 5.709, 16.616], [6.61, 0.617, 16.562], [8.862, 0.411, 15.141], [9.252, 5.818, 6.4], [8.962, 2.128, 6.885], [6.133, 8.035, 10.689], [1.582, 7.222, 16.215], [9.746, 4.379, 5.756], [3.961, 7.389, 9.113], [6.796, 8.162, 7.661], [7.65, 5.815, 6.805], [4.055, 0.388, 8.24], [0.745, 3.134, 7.662], [3.232, 10.21, 10.618], [5.209, 6.727, 21.213], [8.531, 7.662, 15.507], [2.435, 2.649, 13.455], [0.422, 4.316, 15.209], [5.208, 2.843, 22.686], [7.049, 7.725, 18.459], [3.458, 4.139, 22.316], [6.458, 7.794, 14.676], [1.709, 2.844, 22.689], [6.96, 9.39, 22.314], [10.459, 0.36, 20.928], [6.958, 2.89, 20.732], [6.804, 5.623, 17.983], [5.211, 8.095, 22.684], [5.208, 0.036, 22.738], [4.04, 10.196, 16.012], [3.457, 2.889, 20.731], [10.411, 5.555, 18.39], [3.459, 9.39, 22.314], [9.095, 3.983, 18.786], [6.956, 4.14, 22.316], [10.424, 2.212, 18.422], [6.025, 7.993, 16.624], [1.338, 4.035, 18.598], [3.459, 0.362, 20.924], [10.476, 0.181, 17.733], [8.707, 6.726, 21.214], [10.462, 8.14, 20.728], [8.217, 9.265, 18.048], [8.484, 1.58, 19.063], [10.459, 9.387, 22.315], [1.73, 1.606, 19.182], [3.46, 5.612, 20.927], [1.263, 6.953, 19.064], [5.525, 1.733, 19.113], [1.708, 6.726, 21.212], [2.117, 1.116, 14.966], [6.776, 9.832, 14.294], [7.099, 5.619, 14.972], [8.709, 8.095, 22.685], [8.708, 0.036, 22.743], [7.112, 3.649, 18.709], [2.303, 4.476, 14.445], [4.71, 5.149, 16.264], [10.46, 2.887, 20.734], [6.89, 0.403, 18.457], [0.706, 9.03, 18.757], [3.097, 3.102, 18.708], [4.677, 7.496, 14.074], [5.21, 1.476, 21.214], [3.46, 8.139, 20.729], [1.708, 5.285, 22.739], [5.208, 5.286, 22.741], [5.959, 3.676, 15.105], [1.709, 1.476, 21.216], [8.71, 2.845, 22.689], [4.834, 6.934, 18.648], [6.777, 3.222, 16.86], [8.705, 5.285, 22.742], [6.957, 5.612, 20.926], [8.834, 6.807, 19.105], [6.962, 8.14, 20.728], [1.708, 8.094, 22.683], [6.961, 0.364, 20.926], [1.71, 0.035, 22.742], [4.156, 8.835, 17.58], [10.458, 4.14, 22.318], [5.669, 9.368, 18.824], [4.818, 4.301, 18.742], [9.62, 5.508, 14.168], [8.711, 1.477, 21.217], [10.456, 5.612, 20.928], [9.359, 9.334, 16.385], [3.66, 9.018, 14.377], [6.819, 0.707, 10.81], [1.794, 1.152, 12.219], [9.182, 6.379, 12.637], [4.468, 4.361, 7.174], [0.161, 1.269, 15.149], [10.429, 9.327, 13.974], [5.158, 4.638, 13.442], [8.622, 9.705, 13.416], [3.734, 5.884, 14.652], [0.436, 2.818, 13.872], [3.133, 7.502, 16.447], [2.535, 9.442, 18.508]]}, "structure_after_r2SCAN": {"cell_angstrom": [10.5, 10.5, 28.0], "elements": "O O O O O O Si O O O O O Si Si O O Si O O Si O O Si Si O O O Si O Si Si O O O O O Si O O O Si O O Si Si Si O Si Si Si Si Si O O Si Si O O O O O Si O O Si O O O O O O O Hf O Hf Hf O Hf Hf Hf O Hf O O O O O O O Hf Hf O Hf Hf O O O O Hf O O O Hf O O O O Hf O O O O O Hf O O O Hf Hf Hf O Hf O O O Hf Hf O O O O O O O O O O Hf Hf O O O Hf O Mg Li Li O Li Li Mg O O Mg Mg O O O", "tags": "11011101000011110100001111110101011001101010001011111001111110011000000121112121222212212121211121221121211211122111211112222122112212222121112211111111111111", "positions_angstrom": [[5.106, 1.522, 10.248], [9.23, 5.395, 16.56], [5.738, 10.232, 6.369], [7.681, 7.739, 12.74], [4.196, 2.276, 14.686], [5.254, 3.36, 8.35], [6.43, 6.566, 7.598], [2.224, 9.092, 12.781], [1.25, 0.537, 7.482], [0.655, 1.933, 5.362], [3.642, 8.702, 6.808], [6.142, 5.999, 9.119], [4.771, 4.387, 11.866], [5.169, 6.87, 10.111], [10.042, 1.399, 9.167], [7.656, 10.087, 11.699], [0.728, 7.141, 7.999], [2.323, 1.888, 9.439], [9.621, 7.134, 5.452], [8.644, 1.46, 8.337], [10.139, 5.967, 7.756], [3.02, 0.403, 5.69], [5.057, 5.556, 17.754], [3.406, 1.236, 15.741], [0.166, 7.529, 12.162], [-0.074, 2.743, 16.426], [8.85, 8.118, 10.392], [8.554, 6.107, 15.294], [0.461, 9.756, 5.257], [7.505, 8.544, 11.32], [0.999, 1.764, 8.519], [4.555, 5.888, 11.206], [2.16, 6.698, 7.346], [0.81, 7.363, 9.59], [6.016, 3.72, 10.994], [4.944, 6.432, 6.883], [1.363, 0.512, 5.866], [7.569, 2.339, 9.255], [6.816, 2.048, 14.23], [7.773, 0.113, 8.111], [3.68, 0.956, 9.682], [8.379, 9.39, 5.94], [0.349, 8.232, 16.864], [7.14, 9.61, 6.997], [4.124, 10.233, 6.747], [3.674, 7.267, 7.518], [3.435, 3.496, 11.864], [10.28, 2.947, 6.347], [-0.046, 8.216, 10.675], [0.862, 8.401, 13.395], [1.957, 10.231, 11.609], [6.013, 2.81, 9.606], [1.323, 7.356, 14.522], [0.056, 8.493, 7.403], [9.87, 8.713, 5.95], [7.082, 0.686, 15.082], [3.33, 2.121, 17.065], [0.625, 9.685, 10.796], [1.143, 5.729, 16.563], [6.425, 0.658, 16.531], [8.7, 0.404, 15.159], [9.252, 5.818, 6.4], [8.962, 2.128, 6.885], [6.087, 8.1, 10.633], [1.442, 7.251, 16.169], [9.746, 4.379, 5.756], [3.961, 7.389, 9.113], [6.796, 8.162, 7.661], [7.65, 5.815, 6.805], [4.055, 0.388, 8.24], [0.745, 3.134, 7.662], [3.248, 10.207, 10.618], [5.093, 6.744, 21.184], [8.475, 7.74, 15.371], [2.358, 2.687, 13.419], [0.315, 4.32, 15.167], [5.092, 2.86, 22.658], [6.928, 7.734, 18.444], [3.342, 4.156, 22.288], [6.325, 7.764, 14.642], [1.593, 2.86, 22.66], [6.844, 9.407, 22.285], [10.343, 0.377, 20.899], [6.842, 2.906, 20.703], [6.692, 5.629, 17.971], [5.095, 8.112, 22.656], [5.092, 0.052, 22.71], [3.899, 10.203, 15.983], [3.34, 2.905, 20.703], [10.301, 5.583, 18.356], [3.342, 9.406, 22.285], [8.994, 4.007, 18.738], [6.84, 4.156, 22.288], [10.307, 2.224, 18.362], [5.918, 7.975, 16.579], [1.217, 4.042, 18.535], [3.342, 0.378, 20.896], [10.34, 0.17, 17.755], [8.59, 6.742, 21.186], [10.346, 8.156, 20.699], [8.06, 9.281, 18.009], [8.346, 1.61, 19.012], [10.343, 9.404, 22.287], [1.614, 1.621, 19.142], [3.344, 5.628, 20.899], [1.159, 6.962, 19.042], [5.401, 1.747, 19.078], [1.592, 6.742, 21.183], [2.007, 1.166, 14.924], [6.614, 9.816, 14.283], [7.018, 5.672, 14.943], [8.593, 8.111, 22.657], [8.592, 0.053, 22.715], [7.021, 3.647, 18.681], [2.21, 4.494, 14.422], [4.628, 5.125, 16.24], [10.343, 2.904, 20.706], [6.751, 0.419, 18.427], [0.595, 9.04, 18.763], [2.972, 3.107, 18.677], [4.557, 7.466, 14.026], [5.094, 1.493, 21.185], [3.344, 8.155, 20.701], [1.592, 5.302, 22.711], [5.092, 5.302, 22.712], [5.867, 3.658, 15.09], [1.592, 1.492, 21.187], [8.594, 2.861, 22.66], [4.696, 6.932, 18.599], [6.736, 3.233, 16.807], [8.589, 5.302, 22.714], [6.841, 5.628, 20.898], [8.726, 6.838, 19.074], [6.846, 8.157, 20.7], [1.592, 8.11, 22.654], [6.845, 0.38, 20.898], [1.593, 0.051, 22.713], [4.029, 8.835, 17.555], [10.341, 4.156, 22.29], [5.539, 9.37, 18.784], [4.717, 4.292, 18.717], [9.524, 5.518, 14.106], [8.594, 1.493, 21.189], [10.34, 5.628, 20.9], [9.247, 9.384, 16.428], [3.499, 8.93, 14.454], [6.44, 0.97, 11.877], [1.798, 1.186, 12.171], [9.088, 6.401, 12.567], [4.474, 4.321, 7.209], [0.028, 1.25, 14.977], [10.398, 9.549, 13.913], [5.12, 4.635, 13.43], [8.504, 9.594, 13.502], [3.652, 5.858, 14.647], [0.348, 2.859, 13.786], [3.003, 7.55, 16.345], [2.416, 9.452, 18.465]]}, "run_times": ["melt and quench of 2 cells with the learned potential PET-MAD, 64 runs (158 atoms): 2,810 to 4,881 s each on 4 vCPUs (AMD EPYC, Intel Xeon).", "r²SCAN relaxation, 128 runs (158 atoms): 86 to 916 s each on 16 vCPUs (AMD EPYC, Intel Xeon).", "HSE06 single point, 4 runs (158 atoms): 367 to 1,049 s each on 16 vCPUs (AMD EPYC, Intel Xeon)."]}